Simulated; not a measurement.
{"formula": "CdScPuO6", "space_group": "P-31c", "property": "magnetic ground state among collinear orders", "method": {"name": "r²SCAN", "program": "dft", "known_error": "On compounds of Ce, Yb and the actinides in our tests, it told rightly whether a magnet has a net moment or is an antiferromagnet in 29 of 41, and gave moments to 30 of 43 that have no magnetic order."}, "notes": ["The moments are spins alone, and a site's is that within a sphere whose radius is about 0.4 of its atom's shortest bond.", "The values with spin–orbit coupling rest on a further run, with no atom moved and the spins started along c. All the others leave it out. A small change in an actinide's spin doesn't show that the coupling matters little.", "A partly filled 5f shell has several states in r²SCAN, and a calculation can end in one that is up to 0.1 eV per atom above the lowest, with another gap and another ranking of the magnetic orders.", "The moments on plutonium are the spins alone, without the orbital moment, which opposes the spin and is usually as large or larger. The real moments on plutonium, and their order, may be quite different, or they may vanish.", "r²SCAN puts the filled 5f levels of plutonium too high and the empty ones too low, so the real gap may be much wider than r²SCAN's, as it was by 1.5 to 2 eV in our tests of three dioxides.", "With spin–orbit coupling a gap in r²SCAN is usually too narrow, so it needn't be nearer the real one than the gap without."], "caution": "Some of these results are doubtful; see the notes after them.", "values": {"magnetic_order": "ferromagnetic", "kind_of_order_is_decided_in_this_method": false, "net_moment_μB_per_formula_unit": 1.0, "magnetisation_T": 0.097, "site_moments_μB": {"Pu": 1.16, "O": -0.06}, "with_spin_orbit": {"sizes_of_spin_moments_μB": {"Pu": 1.06}, "net_spin_moment_μB_per_formula_unit": 0.95}, "without_it_on_the_same_k_points": {"sizes_of_spin_moments_μB": {"Pu": 1.16}, "net_spin_moment_μB_per_formula_unit": 1.0}, "list_of_orders": [{"order": "parallel spins", "energy_meV_per_magnetic_atom": 0}, {"order": "spins opposed in none of the Pu–Pu pairs at 5.47 Å and half at 5.63 Å", "energy_meV_per_magnetic_atom": 0.1}, {"order": "spins opposed in none of the Pu–Pu pairs at 5.47 Å and all at 5.63 Å", "energy_meV_per_magnetic_atom": 0.1}, {"order": "spins opposed in 2/3 of the Pu–Pu pairs at 5.47 Å and 1/3 at 5.63 Å", "energy_meV_per_magnetic_atom": 0.4}]}, "structure": {"cell": {"a": 5.469, "c": 9.318}, "sites": [["Cd", "2b", 0, 0, 0], ["Sc", "2c", "1/3", "2/3", 0.25], ["Pu", "2d", "2/3", "1/3", 0.25], ["O", "12i", 0.0149, 0.365, 0.6369]], "relaxed_in": "r²SCAN", "starting_structure": "a calculated one from the Alexandria database"}, "ground_state": {"method": "r²SCAN", "program": "dft", "energy_above_hull_meV_per_atom": 53}, "notes_on_the_results": {"notes": ["By their coarse meshes of k-points, the list's energies can be several meV off.", "The lowest orders that were compared lie within 1 meV per magnetic atom of each other, so in this method the crystal would order only below about 10 K, if at all, unless other pairs of spins couple more strongly.", "The magnetic order is undecided, since the lowest states are too close to rank with confidence. One of them has opposed spins and no net moment, and the values are for another.", "This is the lowest state found from seven collinear starts. The list's distances and energies, per Pu, are from rougher runs with fewer k-points, on the structure relaxed from parallel spins. The gap depends on the order: in r²SCAN and on the same k-points, another state, with opposed spins and no net moment, has a gap that is 0.09 eV wider. The list leaves out further states, from +0.4 up."]}}